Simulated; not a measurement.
{"formula": "Sr2InTaO6", "space_group": "I4/m", "property": "infrared spectrum", "method": {"name": "r²SCAN, from the harmonic vibrations at Γ and the Born charges", "program": "dft", "known_error": "In our tests of r²SCAN on 200 measured infrared and Raman lines of 41 crystals, half of the frequencies were within 1.6% and nine in ten within 7%, soft ones worst, but no intensity was compared with a measurement."}, "notes": ["By symmetry, the optical modes are 3Ag + 3Bg + 3Eg, seen in Raman spectra alone; 4Au + 5Eu, seen in infrared spectra alone; and Bu, seen in neither.", "Only a few kinds of bond are examined in naming a mode's motion, so it may also stretch others.", "An imaginary frequency means that in r²SCAN the crystal would distort along that vibration.", "The lines are at their harmonic, transverse frequencies, and a negative one is imaginary. Stability away from Γ wasn't calculated. Intensities are areas, averaged over directions and for a mole of the formula as it's written. A relative one has the largest as 100, and is null where symmetry forbids the line. Brackets give the direction of the field that is absorbed. Only the main shares of the kinetic energy are given.", "The values leave out spin–orbit coupling.", "The remaining notes are on the crystal's structure and ground state.", "A real form can lie above another if it is made at high pressure or temperature. DFT can also misrank two forms, as r²SCAN puts rutile above anatase, and hcp Co above bcc.", "In a wide-gap oxide of Ti, V, Nb, Ta, Mo or W, the gap in r²SCAN is typically 0 to 15% below the measured edge of absorption, by our tests."], "values": {"infrared_active_lines": 9, "strongest_line_cm-1": null, "as_calculated_for_the_unstable_structure": {"strongest_line_cm-1": 589, "its_intensity_km_per_mol": 2563, "total_intensity_km_per_mol": 9981, "highest_polar_longitudinal_frequency_cm-1": 752, "lines": [{"frequency_cm-1": -72, "symmetry": "Eg", "relative_intensity": null, "raman_active": true, "kinetic_energy": "O 88%"}, {"frequency_cm-1": 113, "symmetry": "Eu (⊥ c)", "relative_intensity": 32, "raman_active": false, "kinetic_energy": "Sr 64%, O 21%"}, {"frequency_cm-1": 135, "symmetry": "Eg", "relative_intensity": null, "raman_active": true, "kinetic_energy": "Sr 87%"}, {"frequency_cm-1": 142, "symmetry": "Bg", "relative_intensity": null, "raman_active": true, "kinetic_energy": "Sr 100%"}, {"frequency_cm-1": 151, "symmetry": "Au (∥ c)", "relative_intensity": 7, "raman_active": false, "kinetic_energy": "Sr 69%, Ta 16%"}, {"frequency_cm-1": 196, "symmetry": "Eu (⊥ c)", "relative_intensity": 47, "raman_active": false, "kinetic_energy": "O 47%, In 45%"}, {"frequency_cm-1": 234, "symmetry": "Au (∥ c)", "relative_intensity": 21, "raman_active": false, "kinetic_energy": "In 67%, O 22%"}, {"frequency_cm-1": 237, "symmetry": "Eu (⊥ c)", "relative_intensity": 9, "raman_active": false, "kinetic_energy": "O 60%, Ta 26%"}, {"frequency_cm-1": 238, "symmetry": "Ag", "relative_intensity": null, "raman_active": true, "kinetic_energy": "O 100%"}, {"frequency_cm-1": 268, "symmetry": "Au (∥ c)", "relative_intensity": 56, "raman_active": false, "kinetic_energy": "O 58%, Ta 39%"}, {"frequency_cm-1": 268, "symmetry": "Bu", "relative_intensity": null, "raman_active": false, "kinetic_energy": "O 100%"}, {"frequency_cm-1": 280, "symmetry": "Eu (⊥ c)", "relative_intensity": 67, "raman_active": false, "kinetic_energy": "O 57%, Ta 25%, In 18%"}, {"frequency_cm-1": 400, "symmetry": "Eg", "relative_intensity": null, "raman_active": true, "kinetic_energy": "O 99%"}, {"frequency_cm-1": 420, "symmetry": "Bg", "relative_intensity": null, "raman_active": true, "kinetic_energy": "O 100%"}, {"frequency_cm-1": 574, "symmetry": "Bg", "relative_intensity": null, "raman_active": true, "kinetic_energy": "O 100%", "motion": "stretches Ta–O"}, {"frequency_cm-1": 584, "symmetry": "Ag", "relative_intensity": null, "raman_active": true, "kinetic_energy": "O 100%", "motion": "stretches Ta–O"}, {"frequency_cm-1": 589, "symmetry": "Eu (⊥ c)", "relative_intensity": 100, "raman_active": false, "kinetic_energy": "O 98%", "motion": "stretches Ta–O"}, {"frequency_cm-1": 610, "symmetry": "Au (∥ c)", "relative_intensity": 51, "raman_active": false, "kinetic_energy": "O 98%", "motion": "stretches Ta–O"}, {"frequency_cm-1": 830, "symmetry": "Ag", "relative_intensity": null, "raman_active": true, "kinetic_energy": "O 100%", "motion": "stretches Ta–O"}]}}, "structure": {"cell": {"a": 5.707, "c": 8.248}, "sites": [["Sr", "4d", 0, 0.5, 0.25], ["In", "2a", 0, 0, 0], ["Ta", "2b", 0, 0, 0.5], ["O", "4e", 0, 0, 0.2596], ["O", "8h", 0.2063, 0.3144, 0]], "relaxed_in": "r²SCAN", "starting_structure": "a calculated one from the Materials Project"}, "ground_state": {"method": "r²SCAN", "program": "dft", "energy_above_hull_meV_per_atom": 7, "magnetic_order": "none"}, "notes_on_the_results": {"notes": ["No line or strength counts as a value, since the structure is unstable.", "The Born charges, as means over directions and each element's atoms, are 2.52 for Sr, 3.93 for In, 6.47 for Ta and −2.57 for O. A line's dipole needn't follow from the mean Born charges, since their principal values run from −4.10 to −1.78 for O.", "The remaining notes are on the crystal's structure and ground state.", "The crystal lies 7 meV per atom above another structure of this formula, a measured one (COD 1544359) in space group P2_1/c."]}, "run_times": {"this_property": ["r²SCAN DFPT Γ-point phonons, permittivity and Born charges with their ground state (10 atoms, 4×4×4 k-mesh, further k-points of its own for the field's response): 16 s on 16 vCPUs (AMD EPYC)."]}}